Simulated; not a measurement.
{"property": "adsorption energy", "adsorbate": "COS", "adsorbate_name": "carbonyl sulfide", "adsorbate_formula": "COS", "surface": "bare Cu(111)", "series": ["Adsorption of COS on the close-packed faces of bare metals, changing the metal", "Adsorption of COS on the metals, nitrides and oxides that meet in selective deposition, changing the surface"], "definition": "The energy of the slab with one adsorbate, less those of the relaxed clean slab and the free adsorbate, so that a negative one means binding. It has no zero-point, thermal or spin–orbit term.", "method": "Plane-wave PAW DFT, with a dipole correction and Gaussian smearing of 0.2 eV, extrapolated to none. r²SCAN+rVV10 relaxed the slabs at a cutoff of 570 eV with a shifted 2×2 mesh, and their energies are single points with a shifted 4×4 mesh. rev-vdW-DF2 and vdW-DF2 each relaxed the lowest structure and its references again, with no search of its own (so a looser form may be lower in it) and with the slab scaled to its own lattice, at 510 eV (570 for vdW-DF2). The free adsorbate is in a box, at Γ with 0.01 eV of smearing. The DFT code's cutoffs are the middle of a smooth edge, and its single points have its search for lower electronic states. The slab's runs have no spin.", "slab": "The slab was cut from the bulk crystal, with 4 atomic layers. The lowest 2 are held at the bulk's places. Its cell has 64 Cu, and one adsorbate on one side, which is 1.14 per nm².", "search": "The learned potential PET-MAD with D3 and another learned potential proposed poses from 208 starts and 24 further moves. DFT took a few steps in 13 trials, and went on to relax 4. The search was for the whole molecule, and didn't look for its reactions, whose products may lie much lower. Starts were put in contact, so a barrier may lie between the gas and a structure here.", "known_errors": "Against 16 measured energies of NH₃ and small organic molecules on Cu, Ag, Au and Pt, r²SCAN+rVV10 failed our check. It missed them by 0.22 eV on average (31% of their mean), always binding too strongly, and changes between like cases by 0.22 eV (42%). The other methods' errors in the energies were 11% in rev-vdW-DF2, 34% in vdW-DF2 and 55% in RPBE (4 cases). Against the RPA on its own structures, on Cu, Ru, Mo and TiN, r²SCAN+rVV10 bound molecules more strongly by 0.42 eV on average (44%, in 38 cases), and atoms and radicals by 0.45 eV (12%, in 17). rev-vdW-DF2 did so by 21% and 13%. In 70 random cases, two searches that were at least as thorough as this one differed by over 0.05 eV in five (by up to 1.2 eV, or about 50%), and in a sixth only one of them found a minimum with the molecule whole. So a lower structure is missed in a few per cent or more. In 25 cases, 1.3 to 2 times the area moved the energy by 0.02 eV on average (1%), and 0.19 at most. On ten metallic faces two more held layers moved CO's and O's energies by 0.06 eV on average (2%), and by 0.13 at most.", "adsorption_energy_eV": {"r²SCAN+rVV10": -0.39, "rev-vdW-DF2": -0.28, "vdW-DF2": -0.22}, "agreement": "The 3 functionals agree on the sign. They span 0.17 eV, or 44% of r²SCAN+rVV10's value.", "lower_product_from_another_start": {"about": "So in r²SCAN+rVV10 the whole adsorbate is at best metastable. The barrier to this wasn't calculated and may be high, and other products may lie lower.", "binding": "It is split into CO (bonded to the surface's Cu) and S (bonded to the surface's Cu). Within the adsorbate 1 S–C bond opened.", "energy_from_the_same_zero_eV": {"r²SCAN+rVV10": -2.03, "rev-vdW-DF2": -1.6, "vdW-DF2": -0.96}}, "in_r²SCAN+rVV10": {"geometry": {"about": "A bond here is a distance within 0.4 Å of the sum of two covalent radii, or 0.3 Å with H.", "binding": "Its S is bonded to 1 Cu of the surface.", "bonds_to_the_surface": {"adsorbate S (which had bonds to 1 C) to surface Cu": {"ang": [2.48], "bond_index_ICOBI": [0.13]}}, "height_of_its_lowest_S_over_the_outermost_Cu_ang": 2.56, "its_most_changed_bonds_free_and_adsorbed_ang": {"S–C": [[1.557, 1.574]], "C–O": [[1.158, 1.155]]}, "largest_move_in_the_slab_but_for_H_ang": {"Cu": 0.1}, "shortest_distance_to_its_periodic_images_ang": 7.55}, "parts_of_the_energy_eV": {"straining_the_slab": 0.03, "straining_the_adsorbate": 0.01, "joining_the_two_in_those_shapes": -0.43}, "rVV10's_term_within_the_whole_eV": -0.23, "bader_charges_e": {"net_on_the_adsorbate's_atoms": -0.01, "at_its_closest_bonds_before_and_after": {"adsorbate S (which had bonds to 1 C)": [0.56, 0.5], "surface Cu": [-0.03, 0.07]}}, "dipole_of_the_free_adsorbate_debye": 0.8, "work_function_clean_and_covered_eV": [4.93, 4.55], "d_band_centre_of_the_clean_site_from_the_fermi_level_eV": {"Cu": -2.61}, "vibrations": {"about": "Harmonic and unscaled. The slab is fixed but for atoms bonded to the adsorbate (unless 6.5 or more times as heavy as their partner), so some modes are partly the slab's. The zero-point change is with all of it fixed. The adsorbed list has only modes with over 12% of their kinetic energy on the adsorbate. Modes against the surface are rough, and those under 100 cm⁻¹ aren't listed.", "free_per_cm": [2116, 891, 528, 527], "adsorbed_per_cm": [2083, 842, 487, 452], "change_of_zero_point_energy_on_adsorption_eV": 0.0}, "other_relaxed_structures": [{"binding": "Its C is bonded to 1 Cu of the surface; its S is bonded to 2 Cu of the surface; its O is bonded to 2 Cu of the surface. Within the slab 7 Cu–Cu bonds opened and 1 Cu–Cu bond formed.", "closest_bonds": ["adsorbate C (which had bonds to 1 O and 1 S) to surface Cu, 1.89 Å", "adsorbate S (which had bonds to 1 C) to surface Cu, 2.25 Å"], "energy_from_the_same_zero_eV": 0.32}], "structure": {"about": "In Å, from the slab's nearest atom, with z along the outward normal.", "cell_ang": [[10.07, 0.0, 0.0], [-5.035, 8.721, 0.0], [0.0, 0.0, 23.0]], "adsorbate": ["O 2.33 0.17 3.36", "C 1.24 0.09 2.99", "S -0.24 -0.02 2.46"], "nearest_atoms_of_the_slab": ["Cu 0.00 0.00 0.00", "Cu 2.54 0.00 -0.12", "Cu -2.54 0.00 -0.11", "Cu -1.27 -2.19 -0.11", "Cu -1.26 2.19 -0.10", "Cu 1.27 -2.19 -0.11", "Cu 1.27 2.19 -0.11", "Cu 3.78 2.18 -0.09", "Cu 5.04 0.00 -0.09", "Cu 3.78 -2.18 -0.09"]}}, "as_the_other_functionals_relaxed_it": {"rev-vdW-DF2": {"lattice_longer_by_percent": 1.3, "bond_from_its_S_to_Cu_ang": 2.56}, "vdW-DF2": {"lattice_longer_by_percent": 5.4, "binding": "No atom of it is within bonding distance of the surface, and it has no ordinary hydrogen bond.", "distance_from_its_S_to_Cu_ang": 3.47}}, "orbital_levels_from_the_vacuum_eV": {"about": "An empty level within 1.2 eV of the vacuum is left out.", "r²SCAN+rVV10": {"free_adsorbate": {"highest_filled": -7.72, "lowest_empty": -1.66}}}, "runs_below": "They are those on the slab with its adsorbate, and any that ran out of memory. The references' had like inputs, and are left out with their warnings. The first steps were stopped after six on purpose, which the DFT code can call a failure.", "run_times": ["relaxations with a learned potential, and not DFT (67 atoms): 15 s on one shared H100.", "search for poses with the learned potential PET-MAD-S 1.6.0 and D3 (67 atoms): 708 s on 16 vCPUs (AMD EPYC).", "r²SCAN+rVV10 first steps from several poses in the DFT code, 4 runs (67 atoms): 289 to 600 s each on 8 vCPUs (AMD EPYC).", "r²SCAN+rVV10 relaxation (67 atoms): 218 s on 8 vCPUs (AMD EPYC).", "r²SCAN+rVV10 forces at displaced structures, for vibrations, in the DFT code (67 atoms): 1,698 s on 8 vCPUs (AMD EPYC).", "r²SCAN+rVV10 single point, 3 runs (67 atoms): 410 to 859 s each on 8 vCPUs (AMD EPYC).", "rev-vdW-DF2 relaxation, 2 runs (67 atoms): 93 to 434 s each on 8 vCPUs (AMD EPYC).", "rev-vdW-DF2 single point, 2 runs (67 atoms): 138 to 148 s each on 8 vCPUs (AMD EPYC).", "vdW-DF2 relaxation, 2 runs (67 atoms): 388 to 851 s each on 8 vCPUs (AMD EPYC).", "vdW-DF2 single point, 2 runs (67 atoms): 93 to 97 s each on 16 vCPUs (AMD EPYC)."]}